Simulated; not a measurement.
{"formula": "Sc2S", "space_group": "P6_3/mmc", "property": "band gap", "method": {"name": "HSE06, without phonons or spin–orbit coupling", "program": "dft", "known_error": "In our tests HSE06 left no gap in two magnets that are measured to have one of about 1 eV or more."}, "notes": ["The calculation keeps the crystal's symmetry, so it could miss a gap that needs orbitals or charges to order, or atoms to pair.", "The remaining notes are on the crystal's structure and ground state.", "r²SCAN can give a metal moments that are too large, or that the real one lacks, and can choose the wrong order."], "caution": "The crystal's structure or ground state is in some doubt; see the notes after the results.", "structure": {"cell": {"a": 3.468, "c": 11.944}, "sites": [["Sc", "4f", "1/3", "2/3", 0.1072], ["S", "2b", 0, 0, 0.25]], "relaxed_in": "r²SCAN", "starting_structure": "a calculated one from the Alexandria database"}, "values": {"band_gap_eV": 0.0, "sizes_of_the_largest_moments_within_atomic_spheres_μB": {"Sc": 0.33}}, "ground_state": {"method": "r²SCAN", "program": "dft", "energy_above_hull_meV_per_atom": 70, "band_gap_eV": 0.0, "magnetic_order": "ferromagnetic", "kind_of_order_is_decided_in_this_method": false}, "notes_on_the_results": {"notes": ["Neither spin has a gap at the Fermi level in HSE06.", "The remaining notes are on the crystal's structure and ground state.", "Another structure of this formula, one from OQMD in space group P4/nmm, lies 50 meV per atom below the crystal.", "The magnetic order is undecided, since the lowest states are too close to rank with confidence."]}, "run_times": {"this_property": ["HSE06 single point with band energies (6 atoms, 192 k-points, bands at 3 k-points, spin-polarised): 48 s on 16 vCPUs (AMD EPYC)."]}}